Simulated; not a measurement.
{"formula": "MnRh5Zn6", "space_group": "Immm", "property": "magnetic moments under pressure", "method": {"name": "r²SCAN, from cells of slightly less and more volume with the shape and atoms relaxed, at 0 K", "program": "dft", "known_error": "In our tests of r²SCAN on three strongly magnetic metals, the net moment's fall with pressure was within 12% of the measured one in two of them, but three times too small in YFe₂, and in 29 crystals whose d ln m/d ln V was 1 or more, another meta-GGA found no magnetic order in half, and typically differed by a factor of two in the rest."}, "notes": ["The remaining notes are on the crystal's structure and ground state.", "r²SCAN can give a metal moments that are too large, or that the real one lacks, and can choose the wrong order."], "structure": {"cell": {"a": 4.217, "b": 6.047, "c": 12.669}, "sites": [["Mn", "2a", 0, 0, 0], ["Rh", "2d", 0.5, 0, 0.5], ["Rh", "4i", 0, 0, 0.3323], ["Rh", "4j", 0.5, 0, 0.1542], ["Zn", "4h", 0, 0.2327, 0.5], ["Zn", "8l", 0, 0.2583, 0.1724]], "relaxed_in": "r²SCAN", "starting_structure": "a calculated one from the Alexandria database"}, "values": {"log_moment_slope_with_log_volume": 0.42, "hydrostatic_bulk_modulus_GPa": 174}, "ground_state": {"method": "r²SCAN", "program": "dft", "energy_above_hull_meV_per_atom": 0, "magnetic_order": "antiferromagnetic"}, "notes_on_the_results": {"notes": ["With 2% less and more volume (steps of 0.02 in ln V), and the shape and atoms relaxed, in the same magnetic order, the pressure changes by +3.64 and −3.30 GPa, which is a bulk modulus of 174 GPa. Each 1% of volume changes a by 0.32%, b by 0.36% and c by 0.32%.", "The integral of the spin density's size, which is 0.41 μB per atom, changes by −0.85% when squeezed and by +0.82% when stretched, so d ln m/d ln V is 0.42."]}, "run_times": {"this_property": ["r²SCAN relaxation in a fixed cell, 9 runs (24 atoms, 256 k-points, spin-polarised): from 80 s (2 steps) to 10 min (3 steps) on 16 vCPUs, summing to 33 min."]}}